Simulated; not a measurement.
{"formula": "Ba2In2Se5", "space_group": "Pbca", "property": "the gap in a hybrid made for molecules, with unscreened exchange at long range", "method": {"name": "a long-range corrected hybrid, starting from the crystal as relaxed in r²SCAN+rVV10", "program": "dft", "settings": {"hybrid": "LC-wPBE"}, "run_in": "LC-ωPBE", "as_run": ["The DFT code calculated the crystal as relaxed in r²SCAN+rVV10, with no atom moved, in LC-ωPBE, which has no exact exchange at short range and 100% at long range, on PBE."], "in_general": "CAM-B3LYP (Yanai et al., 2004) and LC-ωPBE (Vydrov and Scuseria, 2006) lack a crystal's screening. Spin–orbit coupling and zero-point motion are left out. Allowing for those, in our tests CAM-B3LYP's gaps were 1 to 3 eV too wide in semiconductors and main-group oxides, and LC-ωPBE's 4 to 5, reaching 5 and 7 with partly filled d shells. CAM-B3LYP was within about 1 eV in alkali halides and alkaline-earth fluorides. The DFT code gives the levels and the moments. Our own scripts find the band edges, taking levels between the k-mesh's points from a like hybrid of shorter range."}, "notes": ["The DFT code calculated the crystal as relaxed in r²SCAN+rVV10, with no atom moved, in LC-ωPBE, which has no exact exchange at short range and 100% at long range, on PBE."], "values": {"band_gap_by_LC-ωPBE_in_eV": 6.98}, "structure": {"cell": {"a": 12.254, "b": 13.684, "c": 13.19}, "sites": [["Ba", "8c", 0.0053, 0.1916, 0.0306], ["Ba", "8c", 0.2495, 0.6902, 0.7452], ["In", "8c", 0.0604, 0.5512, 0.1942], ["In", "8c", 0.2285, 0.0272, 0.465], ["Se", "8c", 0.002, 0.7268, 0.2162], ["Se", "8c", 0.0676, 0.5743, 0.8935], ["Se", "8c", 0.0888, 0.0262, 0.8758], ["Se", "8c", 0.2326, 0.0434, 0.146], ["Se", "8c", 0.2419, 0.212, 0.4879]], "relaxed_in": "r²SCAN+rVV10", "starting_structure": "a measured one from the Crystallography Open Database"}, "notes_on_the_results": {"notes": ["Band gap (LC-ωPBE): 6.98 eV, direct, at Γ. r²SCAN+rVV10's own gap is 1.91 eV, and direct."]}, "run_times": {"this_calculation": ["LC-ωPBE single point (72 atoms, 2 k-points): 48 min on 32 vCPUs (AMD EPYC)."]}}